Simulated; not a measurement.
{"formula": "Sr2ZnTe2F2", "space_group": "P-4m2", "property": "band gap under pressure", "method": {"name": "r²SCAN, from cells of slightly less and more volume with the shape and atoms relaxed, at 0 K", "program": "dft", "known_error": "In our tests of r²SCAN on nine mostly stiff crystals without moments, the gap's dE/d ln V was on average 1.0 eV from the measured one and its dE/dP 7 meV per GPa, though a soft crystal's error per GPa can be many times that."}, "notes": ["The slopes leave out spin–orbit coupling, which can change them.", "The remaining notes are on the crystal's structure and ground state.", "The gap in r²SCAN is typically 20 to 30% too narrow, by our tests.", "With spin–orbit coupling a gap in r²SCAN is usually too narrow, so it needn't be nearer the real one than the gap without."], "caution": "Some of these results are doubtful; see the notes after them.", "structure": {"cell": {"a": 4.24, "c": 9.348}, "sites": [["Sr", "2g", 0, 0.5, 0.3569], ["Zn", "1a", 0, 0, 0], ["Te", "2g", 0, 0.5, 0.8273], ["F", "1c", 0.5, 0.5, 0.5], ["F", "1d", 0, 0, 0.5]], "relaxed_in": "r²SCAN", "starting_structure": "a calculated one from the Open Quantum Materials Database"}, "values": {"gap_slope_with_pressure_meV_per_GPa": null, "gap_slope_with_log_volume_eV": null, "least_direct_gap_slope_with_log_volume_eV": -3.06, "hydrostatic_bulk_modulus_GPa": 49.4}, "ground_state": {"method": "r²SCAN", "program": "dft", "energy_above_hull_meV_per_atom": 26, "band_gap_eV": 2.28, "band_gap_with_spin_orbit_eV": 2.07, "magnetic_order": "none"}, "notes_on_the_results": {"notes": ["With 2% less and more volume (steps of 0.02 in ln V), and the shape and atoms relaxed, the pressure changes by +1.03 and −0.94 GPa, which is a bulk modulus of 49.4 GPa. Each 1% of volume changes a by 0.27% and c by 0.47%.", "The r²SCAN gap changes by +66 meV when squeezed and by −77 meV when stretched. Those make no single slope, as the top of the valence bands moves to another k-point when squeezed. The squeezed side alone gives a dE/d ln V of −3.30 eV and the stretched side −3.83, and neither counts as a result.", "The least direct gap changes by +57 meV when squeezed and by −65 meV when stretched, so its dE/d ln V is −3.06 eV and its dE/dP is 61.9 meV per GPa."]}, "run_times": {"this_property": ["r²SCAN relaxation in a fixed cell, 5 runs (7 atoms, 256 k-points): from 16 s (2 steps) to 32 s (3 steps) on 4 vCPUs (AMD EPYC), summing to 1.9 min.", "r²SCAN single point with band energies, 3 runs (7 atoms, 64 k-points, bands at 32 k-points): 9 to 12 s each on 4 vCPUs (AMD EPYC), summing to 30 s.", "Together these used 9.5 vCPU-minutes."]}}